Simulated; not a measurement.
{"formula": "Li4Ca(BO3)2", "space_group": "Pnnm", "property": "point defect", "of": {"defect": "Ca vacancy"}, "method": {"name": "r²SCAN supercell at one k-point, searched from several starting structures in PBEsol, corrected for its size, and set against HSE06's band edges", "program": "VASP 6.6.1, with our DFT code for the band edges and the permittivity, and pydefect 0.10.1 for the correction", "known_error": "This sort of defect wasn't checked systematically, but donors' levels deeper than 0.1 eV were 0.4 eV from measured ones on average, and anion vacancies' 0.6 eV, and localised holes were up to 0.8 eV too deep; formation energies were 0.5 eV off for Schottky and Frenkel pairs, nearly all in halides, and a like calculation of neutral oxygen vacancies was 0.8 eV off."}, "notes": ["Charges from +4 to −2 were calculated, in a supercell of 104 atoms whose images lie 10.6 Å apart. There, at one mean-value k-point, away from Γ, VASP relaxed 34 defect structures with PBEsol, and then, with r²SCAN, the best at each charge that the defect held. A relaxation stops, often at its first step in the second functional, once it is predicted to gain under 4 meV more in the first or 8 meV in the second, and that gain is counted. One that runs out of steps may have up to 50 meV left. The size correction (after Kumagai and Oba) uses a static permittivity of 5.6 to 11.6 by axis.", "At a charge of 0 or above, the vacancy's holes can bond the anions around it in many ways. So further starting structures brought those anions together, or moved one towards the empty site. The most promising new structures, if any, were also relaxed in r²SCAN, and count where it finds them clearly lower. A still lower one isn't ruled out.", "The remaining notes are on the crystal's structure and ground state.", "The gap in r²SCAN is typically 20 to 30% too narrow, by our tests."], "caution": "Some of these results are doubtful; see the notes after them.", "structure": {"cell": {"a": 8.055, "b": 9.211, "c": 3.464}, "sites": [["Li", "4g", 0.169, 0.4523, 0], ["Li", "4g", 0.4854, 0.8019, 0], ["Ca", "2a", 0, 0, 0], ["B", "4g", 0.2274, 0.7098, 0], ["O", "4g", 0.0711, 0.6499, 0], ["O", "4g", 0.2526, 0.8584, 0], ["O", "4g", 0.3647, 0.6188, 0]], "relaxed_in": "r²SCAN", "starting_structure": "a calculated one from the Materials Project"}, "values": {"host_band_gap_eV": 6.68, "stable_charges": [0, -1, -2], "further_charges_may_be_stable": true, "transition_levels": [{"charges": "0/-1", "above_valence_band_eV": null, "below_conduction_band_eV": null}, {"charges": "-1/-2", "above_valence_band_eV": 2.46, "below_conduction_band_eV": 4.22, "kind": "hole localised at the defect"}], "formation_energy_with_fermi_level_at_valence_band_top_eV": {"+2": 4.65, "0": null, "-1": 5.23, "-2": 7.68}, "formation_energy_with_fermi_level_in_mid_gap_eV": 1.0, "growth_for_these_energies": {"favours_the_defect": "most", "chemical_potentials_from_elements_at_0_K_eV": {"Ca": -5.96}, "in_equilibrium_with": ["O₂ gas at 1000 K and 1 bar", "solid Li₃BO₃ from the Materials Project", "solid LiBO₂ from the Materials Project"]}, "opposite_growth": {"chemical_potentials_from_elements_at_0_K_eV": {"Ca": -1.43}, "in_equilibrium_with": ["solid Li₃BO₃ from the Materials Project", "solid CaB₆ from the Materials Project", "solid CaO from the Materials Project"], "adds_to_formation_energy_eV": 4.53}, "unpaired_electrons": {"-1": 1, "-2": 0}, "capture_of_a_carrier": {"charge_before": -1, "captures": "electron", "zero_phonon_line_eV": 4.22, "relaxation_energy_eV": 1.52, "mean_phonon_energy_meV": 94, "huang_rhys_factor": 16.2, "classical_barrier_to_nonradiative_capture_eV": 1.2, "emission_peak_if_radiative_eV": 2.7, "emission_width_at_300_K_eV": 0.91}}, "ground_state": {"method": "r²SCAN", "program": "our DFT code", "energy_above_hull_meV_per_atom": 0, "magnetic_order": "none"}, "notes_on_the_results": {"notes": ["Aligned by the mean electrostatic potential, HSE06's valence-band top lies 0.86 eV below r²SCAN's, and its conduction-band bottom 0.32 eV above r²SCAN's, whose gap is 5.50 eV with the supercell's settings. Unless it is said below, a deep level stays put while those edges move, so its depth changes by that edge's shift.", "The level (0/−1) isn't given: a further hole may well be held like the one before it, but this method can't show how deeply. At the level (−1/−2) the hole is localised on a single O (one with 1 B and 3 Li neighbours). Its energy is taken from the orbital that it empties, in the distorted cell with that orbital filled, since r²SCAN would spread it out, and moves with the valence-band top from r²SCAN to HSE06.", "At a charge of −2, its 6 nearest O (at first 2.32 to 2.42 Å away) move about 0.15 Å outwards. At a charge of +2, one O atom nearby moves 2.2 Å, into the empty site, and then has 2 O at 1.44 to 1.55 Å. At a charge of −1 the defect has the localised hole. 71% of its orbital is on one O, with 20% on another O nearby. The first O's bond to B, of 1.36 Å, lengthens by 0.04 Å, and its 3 bonds to Li, of 1.88 to 1.93 Å, lengthen by between 0.12 and 0.22 Å.", "At a charge of −1 the defect can capture an electron from the conduction-band bottom, which frees 4.22 eV. The atoms then move, by 2.2 amu^½ Å in mass-weighted distance, and give 1.52 eV to phonons, so the emission peaks at 2.70 eV. Of that relaxation, 0.48 eV is the correction for the cell's size, mostly for the ions' polarisation beyond it. The motion and its forces are only those within the cell. By the forces that set off that motion, the phonons' mean energy is 94 meV, and so the Huang–Rhys factor is 16. That makes the band 0.89 eV wide at half its height in the cold, and 0.91 eV at 300 K. The two states' parabolas cross 1.2 eV up, which is the classical barrier to capture without light. Any error in HSE06's gap passes into these energies. Stiff modes rule the phonons' mean energy, so the Huang–Rhys factor is a lower bound. The electron is taken from its band's edge, though by this method it first traps itself in this crystal, by 0.70 eV, which would lower the zero-phonon line by as much. In our tests in GaN, this method's emission peaks were 0.15 to 0.9 eV too low.", "These further numbers aren't settled. By r²SCAN's own states, at +4, +3, +2, +1, 0, −1 and −2, without the trapped one, (0/−1) lies 0.03 eV inside the valence band, and (+2/−1) lies 0.45 eV above the valence-band top.", "By this method a hole also traps itself in the perfect crystal, by 1.09 eV, so no more than the rest of its depth binds it to the defect. Whether a charge more positive than 0 is stable isn't known, since that turns on an energy that this method can't give.", "These numbers aren't settled, and are only for information. With the Fermi level at the valence-band top, the formation energy came out at 4.90 eV at a charge of +3, 5.19 eV at +1 and 4.98 eV or less at 0. A bound isn't a run's energy, but that of the next charge with a weakly bound carrier added.", "O₂ is taken as no richer than at 1000 K and 1 bar, and all else is at 0 K. With the Fermi level less than 2.84 eV below the conduction-band bottom its energy is below zero, so it would form until it had pushed the Fermi level back.", "Only the nearest neighbours are listed, so longer bonds may be left out. HSE06 often makes so wide a gap too narrow, by a few tenths of an eV or, in the widest, by over 2 eV, so levels may lie further from one edge or both than is given, and one just inside the true gap may be missed. The edges' error also passes into the formation energies of charged states, and of those with a shallow or localised carrier."]}, "run_times": {"this_property": ["Our DFT code, r²SCAN single point (26 atoms, 40 k-points): 9 s on 4 vCPUs (Intel Xeon).", "Our DFT code, HSE06 single point with band energies (26 atoms, 24 k-points, bands at 1 k-point): 60 s on 16 vCPUs (Intel Xeon).", "Our DFT code, r²SCAN single point with band energies (26 atoms, 108 k-points, bands at 4 k-points): 11 s on 4 vCPUs (Intel Xeon).", "Our DFT code, r²SCAN DFPT Γ-point phonons, permittivity and Born charges with their ground state (26 atoms, 40 k-points, further k-points of its own for the field's response): 39 s on 16 vCPUs (AMD EPYC).", "pydefect, finite-size charge corrections, 42 runs: 2 to 7 s each on 4 vCPUs, summing to 1.9 min.", "Its runs, timed or not, include those on the perfect crystal, and any on an element, but not those behind its hull of competing phases."]}}